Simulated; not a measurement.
{"formula": "C7H4OBr2", "space_group": "P2_1/m", "property": "band gap", "method": {"name": "HSE06, without phonons or spin–orbit coupling, but for the values that name the coupling", "program": "dft", "known_error": ""}, "notes": ["Coordinates of k are in the reciprocal axes of the conventional cell."], "structure": {"cell": {"a": 3.971, "b": 14.714, "c": 6, "beta": 94.76}, "sites": [["C", "2e", 0.1248, 0.25, 0.2063], ["C", "4f", 0.2404, 0.1646, 0.1139], ["C", "4f", 0.4028, 0.1448, 0.928], ["C", "4f", 0.474, 0.7035, 0.2318], ["H", "4f", 0.3584, 0.671, 0.3687], ["H", "4f", 0.4435, 0.0731, 0.8976], ["O", "2e", 0.9406, 0.25, 0.3616], ["Br", "4f", 0.1247, 0.0626, 0.287]], "relaxed_in": "r²SCAN+rVV10", "starting_structure": "a measured one from the Crystallography Open Database"}, "values": {"band_gap_eV": 2.52, "gap_type": "indirect", "valence_top_at": "zone-boundary point k = (0.5, 0, 0)", "conduction_bottom_at": "zone-boundary point k = (0, 0, 0.5)", "least_direct_gap_eV": 2.94, "least_direct_gap_at": "zone-boundary point k = (0.5, 0, 0)", "band_gap_with_spin_orbit_eV": 2.52}, "ground_state": {"method": "r²SCAN+rVV10", "program": "dft", "energy_above_hull_meV_per_atom": 331, "band_gap_eV": 1.9, "magnetic_order": "none"}, "notes_on_the_results": {"notes": ["Spin–orbit coupling doesn't change the gap in r²SCAN on this structure, and so is taken not to change HSE06's."]}, "run_times": {"this_property": ["HSE06 single point with band energies (28 atoms, 30 k-points, bands at 6 k-points): 19 s on 16 vCPUs (AMD EPYC).", "r²SCAN single point (28 atoms, 30 k-points): 11 s on 4 vCPUs (AMD EPYC).", "r²SCAN single point (28 atoms, 120 k-points): 12 s on 16 vCPUs (AMD EPYC).", "r²SCAN single point with band energies, 2 runs (28 atoms, 30 k-points): 8 s (bands at 20 k-points) and 11 s (bands at 78 k-points) on 16 vCPUs (AMD EPYC).", "r²SCAN+SOC single point with band energies (28 atoms, 30 k-points, with a search for the band edges over many further k-points): 22 s on 16 vCPUs (AMD EPYC).", "Together these used 20 vCPU-minutes.", "Of these, the runs added for a study of the band edges with spin–orbit coupling (methods run: r²SCAN, r²SCAN+SOC) used 15 vCPU-minutes.", "A calculation may also rest on runs that weren't added for it."]}}